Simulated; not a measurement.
{"property": "migration barrier of a dopant or an impurity", "host": "BN", "host_structure": "zinc-blende", "guest": "Au", "defect": "interstitial Au", "charge": -1, "unpaired_electrons": 0, "choice_of_charge": "A rough first look in r²SCAN tried the charges +3, +1 and −1. This one was taken as the lowest of those over part of the gap. It needn't be the stable one at a given Fermi level.", "definition": "The highest point of the lowest path that was found on which the guest can travel without end in at least one direction, counted from the defect's lowest form (a form is a relaxed local minimum), at a fixed charge and spin. As for diffusion in equilibrium, the path needn't pass through that form, though a guest that starts there has to get out of it first. The guest may take a host atom's site while that atom stays beside it (within 3.3 Å for the lowest form, unless the path has a lower one, and about 4.7 Å on the way, or 0.3 Å more in the larger cell). It leaves out the energy to form the defect, and any trapping at others.", "method": "Plane-wave PAW DFT in our DFT code, on the host's r²SCAN lattice, with the supercell fixed and all atoms free. Forms were relaxed from many starts and joined by climbing-image elastic bands, in r²SCAN at 420 eV, in 128 sites with one mean-value k-point. The search then went on from its low forms and hops in 432 sites with the Γ point. In all it took 347 relaxations and 445 bands in r²SCAN. r²SCAN's barrier is from single points on the deciding structures, at 520 eV with one mean-value k-point. HSE06's adds to each of those the change from r²SCAN to HSE06 in the 128-site cell, where both relaxed the forms and the bands. HSE06 had no search of its own. The barrier has no spin polarisation. Single points at 420 eV, with the searches' k-points, then tested the lowest form and the highest saddle against r²SCAN's triplet and, if that lay under 2.5 eV above, against a start with opposite spins. Warnings about magnetism can come from those. A charged cell has a uniform background, and no correction, which would nearly cancel in a barrier. There is no zero-point, thermal, spin–orbit or added dispersion term.", "known_errors": "Against measured barriers of interstitials, r²SCAN missed 13 in covalent semiconductors, mostly silicon, by 0.11 eV on average (at worst 0.75 too low); 5 of H, Li and He in TiO₂, SnO₂ and In₂O₃ by 0.42 eV on average (at worst 1.15 too low); and 10 loosely measured ones, most in nitrides, by 0.43 eV on average (at worst 1.15 too low). HSE06 did about as well. None was of a halogen or in HfO₂, ZrO₂ or Al₂O₃, and a measured barrier can include trapping or be along a harder direction. The search can miss a lower form or path. A second one, with other random starts and twice the effort, moved 3 of 97 barriers by over 0.1 eV. VASP, on the same structures, came within 0.02 eV of 18 r²SCAN barriers of closed-shell defects in hosts with a gap, on average, and 0.11 at worst.", "migration_barrier_eV": {"r2SCAN": 5.45, "HSE06": 5.75}, "r2SCAN_barrier_is_for_travel": "in all three dimensions", "directions": {"about": "These are r²SCAN's as relaxed, and those by extent count from form A. Directions and planes are in the conventional cell, and stand for their equivalents, which together may span more dimensions than one path does. All but the lowest had a lighter search, and so are upper bounds.", "r2SCAN_barriers_by_extent_of_travel_eV": {"in all three dimensions": 5.45}, "if_it_never_rests_on_a_host_site": {"r2SCAN_barrier_eV": 4.78, "from_a_form_whose_r2SCAN_energy_is_eV": 1.44, "which_is": "Au 0.7 Å from a site of N, with a displaced N atom 2.6 Å from it. Nearest to the guest are 4 B at 2.03 to 2.14 Å and 3 N at 2.13 to 2.26 Å."}}, "path": {"about": "Structures and energies here are r²SCAN's as relaxed, before the final single points, and energies count from form A. A letter stands for all of a form's copies by symmetry, and a hop may be taken either way. Up to five of the lowest forms are listed, with those on the path. Other atoms than those named may lie well off their sites.", "forms": {"A": {"r2SCAN_energy_eV": 0.0, "is": "Au on a site of B, with a displaced B atom 2.5 Å from it. Nearest to the guest are 4 N at 1.95 to 2.03 Å and 1 B at 2.05 Å."}, "B": {"r2SCAN_energy_eV": 0.67, "is": "Au 0.4 Å from a site of B, with a displaced B atom 2.5 Å from it. Nearest to the guest are 3 B at 1.99 to 2.16 Å and 3 N at 2.03 to 2.06 Å."}, "C": {"r2SCAN_energy_eV": 1.44, "is": "Au 0.7 Å from a site of N, with a displaced N atom 2.6 Å from it. Nearest to the guest are 4 B at 2.03 to 2.14 Å and 3 N at 2.13 to 2.26 Å."}, "D": {"r2SCAN_energy_eV": 1.44, "is": "Au 0.7 Å from a site of N, with a displaced N atom 2.7 Å from it. Nearest to the guest are 3 B at 2.01 to 2.03 Å and 3 N at 2.14 to 2.26 Å."}, "E": {"r2SCAN_energy_eV": 1.75, "is": "Au 0.6 Å from a site of N, with a displaced N atom 3.0 Å from it. Nearest to the guest are 3 B at 2.00 to 2.02 Å, 3 N at 2.10 to 2.28 Å and 1 B at 2.27 Å."}, "F": {"r2SCAN_energy_eV": 2.07, "is": "Au 0.8 Å from a site of N, with a displaced N atom 2.8 Å from it, and a host atom on another element's site. Nearest to the guest are 4 B at 2.05 to 2.24 Å and 3 N at 2.12 to 2.15 Å."}, "G": {"r2SCAN_energy_eV": 2.14, "is": "Au on a site of B, with a displaced B atom 1.8 Å from it. Nearest to the guest are 1 B at 1.84 Å and 4 N at 1.93 to 2.12 Å."}, "H": {"r2SCAN_energy_eV": 2.45, "is": "Au 0.7 Å from a site of N, with a displaced N atom 3.6 Å from it. Nearest to the guest are 4 B at 2.01 to 2.15 Å and 3 N at 2.18 to 2.29 Å."}, "I": {"r2SCAN_energy_eV": 2.88, "is": "Au 0.8 Å from a site of N, with a displaced N atom 3.3 Å from it. Nearest to the guest are 4 B at 2.05 to 2.30 Å and 3 N at 2.13 to 2.22 Å."}, "J": {"r2SCAN_energy_eV": 2.9, "is": "Au 0.7 Å from a site of N, with a displaced N atom 2.5 Å from it. Nearest to the guest are 4 B at 2.02 to 2.30 Å and 3 N at 2.16 to 2.24 Å."}, "K": {"r2SCAN_energy_eV": 3.13, "is": "Au 0.7 Å from a site of N, with a displaced N atom 3.2 Å from it. Nearest to the guest are 4 B at 2.01 to 2.21 Å and 3 N at 2.17 to 2.37 Å."}, "L": {"r2SCAN_energy_eV": 3.28, "is": "Au 0.4 Å from a site of N, with a displaced N atom 3.2 Å from it. Nearest to the guest are 4 B at 1.94 to 1.95 Å and 1 N at 2.29 Å."}, "M": {"r2SCAN_energy_eV": 3.32, "is": "Au on a site of B, with a displaced B atom 1.9 Å from it. Nearest to the guest are 3 N at 1.92 to 2.02 Å, 1 B at 1.93 Å and 1 N at 2.25 Å."}}, "hops": [{"hop": 1, "between": ["G", "A"], "largest_moves": "B by 1.2 Å, B by 1.1 Å and Au by 0.4 Å", "r2SCAN_energies_along_it_eV": [2.14, 2.61, 2.0, 1.39, 0.91, 0.0]}, {"hop": 2, "between": ["M", "G"], "largest_moves": "N by 1.1 Å", "r2SCAN_energies_along_it_eV": [3.32, 3.94, 5.45, 3.95, 3.8, 3.77, 2.14], "is_the_highest": true}, {"hop": 3, "between": ["F", "M"], "largest_moves": "B by 1.4 Å, N by 1.2 Å and Au by 0.8 Å", "r2SCAN_energies_along_it_eV": [2.07, 3.24, 4.09, 4.84, 4.64, 3.96, 3.32]}, {"hop": 4, "between": ["F", "J"], "largest_moves": "B by 0.8 Å and N by 0.8 Å", "r2SCAN_energies_along_it_eV": [2.07, 4.25, 3.62, 3.34, 2.9]}, {"hop": 5, "between": ["J", "I"], "largest_moves": "N by 1.1 Å", "r2SCAN_energies_along_it_eV": [2.9, 5.21, 3.65, 3.28, 2.88]}, {"hop": 6, "between": ["I", "K"], "largest_moves": "B by 0.9 Å", "r2SCAN_energies_along_it_eV": [2.88, 3.04, 3.45, 3.72, 3.13]}, {"hop": 7, "between": ["K", "H"], "largest_moves": "N by 0.5 Å and N by 0.5 Å", "r2SCAN_energies_along_it_eV": [3.13, 3.25, 2.99, 2.59, 2.45]}, {"hop": 8, "between": ["H", "L"], "largest_moves": "B by 1.0 Å", "r2SCAN_energies_along_it_eV": [2.45, 2.68, 3.29, 3.64, 3.28]}, {"hop": 9, "between": ["L", "L"], "largest_moves": "B by 1.0 Å, B by 1.0 Å and Au by 0.7 Å", "r2SCAN_energies_along_it_eV": [3.28, 3.88, 4.05, 3.91, 4.03, 3.93, 3.7, 3.28]}, {"hop": 10, "between": ["A", "A"], "largest_moves": "B by 1.3 Å", "r2SCAN_energies_along_it_eV": [0.0, 0.78, 1.37, 2.97, 1.26, 0.76, 0.0]}], "a_sequence_of_hops_that_repeats": [1, 2, 3, 4, 5, 6, 7, 8, 9, 8, 7, 6, 5, 4, 3, 2, 1, 10], "at_the_highest_saddle": "Nearest to the guest are 4 N at 1.89 to 2.02 Å and 1 B at 1.94 Å."}, "other_spins_with_energies_over_this_lowest_form": [{"unpaired_electrons": 2, "lowest_form_eV": {"r2SCAN_in_the_smaller_cell": 1.66}, "top_of_its_path_eV": {"r2SCAN_in_the_smaller_cell": 5.93}}], "r2SCAN_as_relaxed_by_sites_in_the_supercell_eV": {"128": 5.48, "432": 5.45, "128, for the larger cell's form and saddle": 5.48}, "structures": {"about": "The cells are the host's r²SCAN ones. The atoms are those within 4.5 Å of the guest, in Å from it, as r²SCAN relaxed them. The saddle needn't lie beside the lowest form.", "space_group": "F-43m (216)", "conventional_cell_ang": [[3.61, 0.0, 0.0], [0.0, 3.61, 0.0], [0.0, 0.0, 3.61]], "supercell_ang": [[0.0, 10.829, 10.829], [10.829, 0.0, 10.829], [10.829, 10.829, 0.0]], "lowest_form": ["Au 0.00 0.00 0.00", "N -1.48 -0.89 -0.90", "N 1.19 -0.91 1.31", "N 1.18 1.31 -0.92", "N -1.02 1.24 1.23", "B 0.66 -1.38 -1.37", "B -0.71 -1.72 -1.73", "B -1.96 -1.68 0.21", "B -1.96 0.22 -1.69", "B 0.09 -1.64 2.02", "B 0.09 2.02 -1.65", "B 2.00 0.31 -1.67", "B 2.00 -1.67 0.30", "B -1.80 0.22 2.02", "B -1.80 2.02 0.21", "B 1.90 0.15 2.03", "B 1.90 2.03 0.15", "B 0.01 2.00 2.00", "N -0.87 -2.53 1.07", "N 1.16 -0.61 -2.57", "N 1.16 -2.57 -0.61", "N -0.87 1.08 -2.53", "N 2.84 -0.69 -0.70", "N -2.74 -0.72 1.12", "N -2.74 1.13 -0.72", "N -0.86 -0.72 2.89", "N -0.86 2.90 -0.72", "N 2.77 1.09 1.09", "N 0.94 1.08 2.89", "N 0.94 2.90 1.08", "B 0.07 -3.40 0.19", "B 0.07 0.19 -3.41", "B -3.61 0.19 0.19", "B 3.69 0.20 0.20", "B 0.04 0.19 3.78", "B 0.04 3.79 0.18", "N -2.81 -2.63 -0.71", "N -2.81 -0.71 -2.64", "N -1.12 -2.65 -2.66", "N 0.95 -2.57 2.94", "N 2.87 -2.58 1.15", "N 2.87 1.15 -2.58", "N 0.95 2.94 -2.58", "N -2.71 1.09 2.93", "N -2.71 2.93 1.09", "N 2.81 -0.72 2.95", "N 2.81 2.95 -0.72", "N -0.87 2.93 2.92", "B 1.91 -3.43 -1.60", "B 1.91 -1.59 -3.44", "B -1.90 -3.51 -1.63", "B -1.90 -1.62 -3.52", "B -3.65 -1.64 -1.65", "B 3.69 -1.60 -1.61", "B -1.77 -3.43 1.98", "B -1.77 1.99 -3.43", "B 1.87 -3.44 2.02", "B 1.87 2.02 -3.44", "B -3.60 -1.62 2.01", "B -3.60 2.01 -1.62", "N -0.87 -4.31 -0.73", "N -0.88 -0.73 -4.32", "B -1.76 -1.62 3.79", "B -1.76 3.79 -1.62"], "highest_saddle": ["Au 0.00 0.00 0.00", "N 1.14 1.10 -1.03", "B 1.29 -0.88 1.15", "N 0.11 -1.22 1.56", "N -1.20 -1.22 -1.01", "N -1.17 1.08 1.25", "B 0.02 1.80 -1.74", "B 1.84 -0.01 -1.76", "B -1.89 -0.12 -1.73", "B -0.09 -1.91 -1.73", "B 1.85 1.83 0.07", "B -1.88 1.79 0.17", "B -0.07 1.80 1.96", "B 1.87 -1.92 0.04", "B -1.92 -1.94 0.06", "B -1.91 0.03 1.99", "B 1.98 0.13 2.04", "N -0.93 0.84 -2.60", "N 0.87 -0.96 -2.61", "N -0.93 2.66 -0.79", "N -2.75 0.84 -0.78", "N 0.88 2.68 1.01", "N 2.73 -0.95 -0.84", "N 0.85 -2.80 -0.80", "N -2.75 -0.97 1.02", "N 2.78 0.95 1.02", "B -0.16 -2.43 1.95", "N 0.89 0.92 2.87", "N -1.05 -0.81 2.97", "N -1.06 -2.99 0.98", "B -0.03 -0.06 -3.50", "B -0.03 3.56 0.11", "B 3.60 -0.03 0.10", "B -3.64 -0.06 0.12", "B -0.04 -0.01 3.75", "B -0.05 -3.75 0.07", "N 0.88 2.71 -2.66", "N 2.74 0.86 -2.67", "N 2.75 2.73 -0.81", "N -2.80 -0.97 -2.65", "N -0.95 -2.83 -2.66", "N -2.80 2.72 1.02", "N 2.72 -2.82 1.02", "N -0.95 2.72 2.88", "N -2.82 -2.85 -0.80", "N 2.75 -0.95 2.89", "N -2.83 0.89 2.88", "N 0.86 -2.92 2.87", "B -1.83 1.74 -3.49", "B 1.79 1.76 -3.53", "B -1.83 3.55 -1.69", "B 1.77 -1.86 -3.50", "B 1.79 3.58 -1.71", "B 3.61 1.77 -1.72", "B -3.64 1.74 -1.68", "B 3.60 -1.86 -1.72", "B -1.86 -1.88 -3.52", "B 1.77 3.57 1.92", "B 1.76 -3.68 -1.70", "B -1.85 3.58 1.93", "B -3.67 -1.88 -1.71", "B 3.59 -1.86 1.93", "B 3.63 1.81 1.92", "B -1.86 -3.70 -1.72"]}, "warnings_in_any_run_including_those_set_aside": {"cutoff_below_recommended": "The cutoff of 420 eV is below the recommended 500 eV.", "lost_moment": "An atom or the cell lost its initial magnetic moment.", "changed_spin": "The magnetic moment of an atom or the cell changed by 0.1 Bohr magnetons between two SCF runs.", "neb_end_point": "The last end point is at least 1.250 eV higher than another geometry on the same side of the energy maximum, so the barrier from this end point is underestimated.", "neb_electronic_states": "The barrier may be based on energies from two different electronic states.", "barrier_in_doubt": "The path is highest at an end point, so it has no barrier, to the accuracy of force_tolerance."}, "run_times": ["a first look at one charge, with several r²SCAN relaxations side by side, in our DFT code (129 atoms): 259 s on 16 vCPUs (AMD EPYC).", "a stretch of the search, which is many r²SCAN relaxations and elastic bands, in our DFT code, 11 runs (129 to 433 atoms): 882 to 7,249 s each on 16 vCPUs (AMD EPYC).", "r²SCAN single point, in our DFT code, 6 runs (129 atoms): 9 to 15 s each on 16 vCPUs (AMD EPYC).", "r²SCAN single point, at the higher cutoff and on the finer mesh, in our DFT code, 2 runs (433 atoms): 64 to 84 s each on 16 vCPUs (AMD EPYC).", "relaxations in r²SCAN and then in HSE06, in our DFT code (129 atoms): 58 s on 16 vCPUs (AMD EPYC).", "elastic bands in r²SCAN and then in HSE06, with their ends' relaxations, in our DFT code (129 atoms): 583 s on 16 vCPUs (AMD EPYC).", "HSE06 single point, in our DFT code (129 atoms): 37 s on 16 vCPUs (AMD EPYC).", "r²SCAN single points that test a closed shell against spin-polarised states, in our DFT code (433 atoms): 310 s on 16 vCPUs (AMD EPYC).", "r²SCAN and HSE06 single points that test a closed shell against spin-polarised states, in our DFT code, 2 runs (129 atoms): 244 to 298 s each on 16 vCPUs (AMD EPYC)."]}